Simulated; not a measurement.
{"formula": "La3GaSn2", "space_group": "Pnma", "property": "orbital make-up of the electronic states", "method": {"name": "r²SCAN, with Löwdin's projections of the states", "program": "our DFT code", "known_error": "In our tests on 61 crystals, our DFT code and VASP agreed within 0.05 eV on a centre and 1 point on a share nine times in ten, but another choice of orbitals often changes a share by 10 to 60% of itself, and typically moves a centre by 0.1 eV, or by 0.3 for an early metal's d and 0.7 for a metal's p."}, "notes": ["Our DFT code projects the states on free atoms' orbitals, made orthogonal by Löwdin's method, and our own script averages over energy, so counts and shares are approximate.", "A shell's centre is the mean energy of the middle 80% of its filled states, over all its element's atoms, and its marks are the means around their 10% and 90% points. Its count includes its share of the bonds, so a formally empty shell has one too.", "Energies are from the Fermi level, and states are counted down to −12 eV, or −17 for La 5d, Ga 4s, Ga 4p, Sn 5s and Sn 5p. A shell may have gaps between its marks, so its centre is a mean and needn't be a level. Weight in a distant band can pull a mark far out, and the centre too.", "Densities of states are of both spins, and are converged to about 5%, except beside narrow peaks and in dips. Those at the Fermi level are averaged over about 0.1 eV, so beside a steep edge they take in its tail.", "The rest of the states lies in shells that aren't named, such as most elements' outer s, or in no orbital, as between the atoms. Most metals' empty p shells aren't projected on, so their neighbours' counts and shares take in part of that weight.", "The d shell of La is wide enough to take in part of the neighbours' states, so its weight in the filled states and at the Fermi level can be too high.", "The f shell of La is empty in the free atom, so its count is mixed in from other states, and its weight in the filled states and at the Fermi level depends much on the projection.", "These states are calculated without spin–orbit coupling, which would split Sn 5p."], "caution": "The crystal's structure or ground state is in some doubt; see the notes after the results.", "structure": {"cell": {"a": 12.922, "b": 4.563, "c": 12.655}, "sites": [["La", "4c", 0.0538, 0.25, 0.1191], ["La", "4c", 0.2089, 0.25, 0.7976], ["La", "4c", 0.3808, 0.25, 0.0581], ["Ga", "4c", 0.1372, 0.25, 0.3594], ["Sn", "4c", 0.3052, 0.25, 0.5001], ["Sn", "4c", 0.4804, 0.25, 0.8134]], "relaxed_in": "r²SCAN", "starting_structure": "a calculated one from the Alexandria database"}, "values": {"filled_shells": {"La 5d": {"electrons_per_atom": 2.1, "centre_eV": -1.57, "lower_mark_eV": -5.7, "upper_mark_eV": -0.2}, "La 4f": {"electrons_per_atom": 0.1, "centre_eV": -1.26, "lower_mark_eV": -4.1, "upper_mark_eV": -0.2}, "Ga 4s": {"electrons_per_atom": 1.1, "centre_eV": -6.42, "lower_mark_eV": -8.6, "upper_mark_eV": -3.4}, "Ga 4p": {"electrons_per_atom": 2.1, "centre_eV": -2.42, "lower_mark_eV": -7.2, "upper_mark_eV": -0.6}, "Sn 5s": {"electrons_per_atom": 1.3, "centre_eV": -7.19, "lower_mark_eV": -8.5, "upper_mark_eV": -4.5}, "Sn 5p": {"electrons_per_atom": 2.8, "centre_eV": -1.87, "lower_mark_eV": -4.0, "upper_mark_eV": -0.8}}, "states_at_the_fermi_level_per_eV_per_atom": 0.49, "mean_states_per_eV_per_atom_in_ranges_from_the_fermi_level": {"−1.5 to 0 eV": 0.76, "−0.3 to 0 eV": 0.72, "0 to 0.3 eV": 0.46, "0 to 1.5 eV": 0.86}, "shares_at_the_fermi_level_percent": {"La 5d": 70, "Sn 5p": 11, "Ga 4p": 6, "La 4f": 5, "Ga 4s": 2, "Sn 5s": 1, "the rest": 6}, "states_at_the_fermi_level_per_eV_per_atom_of_its_element": {"La 5d": 0.69, "La 4f": 0.049, "Ga 4s": 0.054, "Ga 4p": 0.17, "Sn 5s": 0.011, "Sn 5p": 0.16}}, "ground_state": {"method": "r²SCAN", "program": "our DFT code", "energy_above_hull_meV_per_atom": 75, "magnetic_order": "antiferromagnetic"}, "notes_on_the_results": {"notes": ["Within 1.5 eV of the Fermi level the density of states, per eV and atom and averaged over about 0.1 eV, is highest (1.69) at the upper end of that range. Within 1.5 eV of the Fermi level it is lowest (0.43) at +0.10 eV.", "The remaining notes are on the crystal's structure and ground state.", "DFT often gives a metal weak moments that the real one lacks, so this one's may not be real."]}, "run_times": {"this_property": ["Our DFT code, r²SCAN single point with density of states (24 atoms, 72 k-points, 450-point k-mesh for the density of states, spin-polarised): 11 min on 16 vCPUs (Intel Xeon)."]}}